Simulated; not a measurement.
{"formula": "Rb2PbHf3O8", "space_group": "R3m", "property": "relaxed structure and formation energy", "method": {"name": "r²SCAN", "program": "our DFT code", "known_error": "On oxides and halides in our tests, it missed measured formation enthalpies by 0.07 eV per atom and volumes by 1% on average. Its competing phases and elements may have used any of our builds. Put on one zero, their energies agreed within 0.13 meV per atom in nine of ten, but about one magnetic run in fifty ended in another state."}, "notes": ["A learned potential took the relaxation's first steps, and DFT finished it. No distortion of lower symmetry was looked for, except any that an order of spins or orbitals brings, so the crystal may be unstable against one.", "The values with spin–orbit coupling rest on a further run, with no atom moved. All the others leave it out. In our tests on six compounds, our DFT code and VASP differed by 0.01 eV per atom on average in the coupling's effect on the formation energy.", "The hull is built from a list of measured and predicted phases of these elements, in the same method. Most of those were relaxed by a learned potential and then loosely by DFT, which in a few left the potential's cell as it was.", "In our tests the cohesive energies of 22 transition metals missed by 0.4 eV per atom on average, and a compound carries its elements' errors in proportion.", "Without spin–orbit coupling, which lowers free atoms of Tl, Pb, Bi and Po, the cohesive energy is too high.", "A label such as Rb1 counts that element's sites, in the structure's order.", "The formation energy is relative to bcc Rb, fcc Pb, hcp Hf and O₂ molecules.", "Our list of phases has no other structure of this formula, so none was compared.", "The gap in r²SCAN is typically 20 to 30% too narrow, by our tests.", "With spin–orbit coupling a gap in r²SCAN is usually too narrow, so it needn't be nearer the real one than the gap without."], "values": {"formation_energy_eV_per_atom": -2.922, "energy_above_hull_meV_per_atom": 62, "cohesive_energy_eV_per_atom": 6.22, "band_gap_eV": 4.2, "gap_is_direct": false, "least_direct_gap_eV": 4.25, "density_g_per_cm3": 7.04, "volume_Å3_per_atom": 17.55, "magnetic_order": "none", "formation_energy_with_spin_orbit_eV_per_atom": -2.904, "band_gap_with_spin_orbit_eV": 3.96, "least_direct_gap_with_spin_orbit_eV": 4.0, "dimensions_of_bonding": 3, "is_polar": true, "nearest_neighbours_Å": {"Hf–O": 2.02, "Pb–O": 2.22, "Rb–O": 2.68}, "neighbours": {"Rb1": "6 O (3 at 2.86 and 3 at 2.90 Å)", "Rb2": "4 O (3 at 2.68 and 1 at 2.96 Å) [RbO₄, with angles of 84 and 129°]", "Pb": "3 O at 2.22 Å [PbO₃ trigonal pyramid]", "Hf": "6 O (2 at 2.02, 1 at 2.12 and 3 at 2.16 Å) [HfO₆ octahedron, angles 80 to 102°]", "O1": "3 Hf at 2.16 Å and 1 Rb at 2.96 Å", "O2": "3 Hf at 2.12 Å", "O3": "2 Hf at 2.02 Å (103° apart) and 2 Rb at 2.68 and 2.86 Å", "O4": "2 Hf at 2.16 Å, 1 Pb at 2.22 Å and 1 Rb at 2.90 Å"}, "shortest_distances_of_other_pairs_Å": {"Hf–Hf": 3.17, "Rb–Rb": 3.78, "Rb–Hf": 3.82, "Pb–Hf": 3.88, "Rb–Pb": 3.95}, "lowest_mixture_of_other_formulas": [{"formula": "Rb2Hf3O7", "space_group": "Pnma", "share_of_atoms": 0.857, "formation_energy_eV_per_atom": -3.273, "structure_is_by_analogy": true}, {"formula": "PbO", "space_group": "P4/nmm", "share_of_atoms": 0.143, "formation_energy_eV_per_atom": -1.248, "structure_is_from": "the Materials Project"}], "energy_above_that_mixture_meV_per_atom": 62}, "structure": {"cell": {"a": 6.445, "c": 20.487}, "sites": [["Rb", "3a", 0, 0, 0], ["Rb", "3a", 0, 0, 0.3646], ["Pb", "3a", 0, 0, 0.6024], ["Hf", "9b", 0.1695, 0.8305, 0.8303], ["O", "3a", 0, 0, 0.2199], ["O", "3a", 0, 0, 0.7835], ["O", "9b", 0.1479, 0.8521, 0.1141], ["O", "9b", 0.1774, 0.8226, 0.5534]], "relaxed_in": "r²SCAN", "before_relaxation": {"source": "a calculated one from the Alexandria database", "space_group": "R3m", "cell": {"a": 6.496, "c": 20.659}, "sites": [["Rb", "3a", 0, 0, 0], ["Rb", "3a", 0, 0, 0.3661], ["Pb", "3a", 0, 0, 0.601], ["Hf", "9b", 0.1698, 0.8302, 0.8302], ["O", "3a", 0, 0, 0.2196], ["O", "3a", 0, 0, 0.7837], ["O", "9b", 0.1475, 0.8525, 0.1145], ["O", "9b", 0.1786, 0.8214, 0.553]]}}, "notes_on_the_results": {"notes": ["Through its 3 O, Pb shares corners with 6 Hf. Through its 6 O, Hf shares edges with 4 Hf, and corners with 2 Pb. That count leaves out Rb.", "No moments survive from a start with parallel spins.", "The band gap is indirect, from a point near k = (0, 0.23, 1.44) to the zone-boundary point k = (0, 0, 1.5). At their nearest, the two edges' k-points lie 0.26 Å⁻¹ apart. The least direct gap lies at the zone-boundary point k = (0, 0, 1.5). Here k is in the reciprocal axes of the conventional cell."]}, "run_times": {"relaxation_and_ground_state": ["The learned potential PET-MAD, first guess at the structure, which DFT may not use (14 atoms): 12 s on 4 vCPUs (Intel Xeon).", "Our DFT code, r²SCAN single point, 3 runs (14 atoms): from 13 s (25 k-points) to 35 s (196 k-points) on 4 vCPUs (Intel Xeon), summing to 74 s.", "Our DFT code, r²SCAN relaxation (14 atoms, 50 k-points, 7 steps): 30 s on 4 vCPUs (Intel Xeon).", "Our DFT code, r²SCAN single point with band energies, 4 runs (14 atoms, 50 k-points): from 26 s (bands at 15 k-points) to 45 s (bands at 49 k-points) on 4 vCPUs (Intel Xeon), summing to 2.2 min.", "Our DFT code, r²SCAN+SOC single point with band energies, 2 runs (14 atoms, 25 k-points): 18 s (with a search for the band edges over many further k-points) and 19 s (bands at 11 k-points) on 16 vCPUs (Intel Xeon).", "Together these used 26 vCPU-minutes."]}}